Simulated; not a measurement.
{"formula": "Rh2Pt8Sn", "space_group": "C2/m", "property": "plasma frequency and Fermi velocity", "method": {"name": "r²SCAN", "program": "The DFT code and BoltzTraP2 26.3.1", "known_error": "In our tests on 28 metals, its plasma frequencies missed the measured ones by 13% in the median and were mostly too high, most of all in the magnets Fe and FeSn, at 1.7 and 2.6 times the measured."}, "notes": ["BoltzTraP2 interpolated the bands from 15425 irreducible k-points. The sums over the Fermi surface are at 300 K, without spin–orbit coupling. The plasma frequency is Drude's, unscreened. All electrons are taken to have one mean free path λ, which isn't calculated. Correlations that make electrons heavier are left out.", "These are the figures of the magnetic order that is given, and can change much with that order.", "The remaining notes are on the crystal's structure and ground state.", "The magnetic orders were compared without spin–orbit coupling, which is strong on Rh, and can change which is lowest.", "r²SCAN can give a metal moments that are too large, or that the real one lacks, and can choose the wrong order."], "structure": {"cell": {"a": 14.255, "b": 3.944, "c": 6.255, "beta": 105.17}, "sites": [["Rh", "4i", 0.275, 0, 0.3677], ["Pt", "4i", 0.0942, 0, 0.4532], ["Pt", "4i", 0.1835, 0, 0.9144], ["Pt", "4i", 0.3611, 0, 0.8107], ["Pt", "4i", 0.4523, 0, 0.275], ["Sn", "2a", 0, 0, 0]], "relaxed_in": "r²SCAN", "starting_structure": "a calculated one from the Alexandria database"}, "values": {"plasma_frequency_eV": 3.72, "rms_fermi_velocity_1e5_m_per_s": 2.76, "resistivity_times_mean_free_path_1e-16_ohm_m2": 11.4, "lowest_plasma_frequency_eV": 3.36, "highest_plasma_frequency_eV": 4.19, "resistivity_times_mean_free_path_along_best_axis_1e-16_ohm_m2": 8.71, "resistivity_times_mean_free_path_along_worst_axis_1e-16_ohm_m2": 14.3, "spin_polarisation_of_current_percent": 18}, "ground_state": {"method": "r²SCAN", "program": "dft", "energy_above_hull_meV_per_atom": 37, "magnetic_order": "ferromagnetic"}, "notes_on_the_results": {"notes": ["The plasma frequency is 4.19 eV along b, 3.56 at 17° from the normal to the ab plane and 3.36 at 17° from a, with a root mean square of 3.72.", "The resistivity times λ is 8.71 × 10⁻¹⁶ Ω m² along b, 12.8 at 3° from the normal to the ab plane and 14.3 at 3° from a, with a harmonic mean of 11.4.", "The mean plasma frequency is 2.86 eV for the majority spin and 2.38 eV for the minority spin, which add in squares. In these sums the two spins have 0.48 and 0.59 states per eV and atom, with root-mean-square velocities of 3.17 and 2.38 × 10⁵ m/s. With one relaxation time, the current's spin polarisation is 18%, in favour of the majority spin."]}, "run_times": {"this_property": ["r²SCAN single point with band energies, 65 runs (11 atoms, 588 k-points, spin-polarised): from 33 s (bands at 456 k-points) to 2.3 min (bands at 467 k-points) on 16 vCPUs, summing to 57 min.", "BoltzTraP2, band interpolation and Boltzmann transport, 4 runs (11 atoms, 18 bands): from 7 s (128 irreducible k-points) to 54 s (2,740 irreducible k-points) on 4 vCPUs (AMD EPYC), summing to 86 s.", "BoltzTraP2, band interpolation and Boltzmann transport, 2 runs (11 atoms, 18 bands): 2.7 min (7,352 irreducible k-points) and 13 min (15,425 irreducible k-points) on 32 vCPUs (AMD EPYC).", "Together these used 23 vCPU-hours."]}}